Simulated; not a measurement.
{"formula": "Ba2CaIn2O6", "space_group": "I4/mmm", "property": "effective masses", "method": {"name": "r²SCAN without spin–orbit coupling or phonons, as the bare bands' conductivity masses, averaged over each edge's carriers at 300 K", "program": "The DFT code and BoltzTraP2 26.3.1", "known_error": "In our tests against HSE06 with spin–orbit coupling, r²SCAN's mean masses were 8% off for the electrons of 12 semiconductors and 13% off for the holes of nine, which were mostly too light."}, "notes": ["A carrier's mass is the harmonic mean over directions.", "The distance to the next band is the least at one k-point, among the states within 0.1 eV of the edge.", "Values are capped at 50 mₑ. A heavier mass is only rough, and the interpolation's noise can make it far too light.", "Coordinates of k are in the reciprocal axes of the conventional cell.", "The remaining notes are on the crystal's structure and ground state.", "The gap of an oxide of Zn, Cd, In or tetravalent Sn in r²SCAN is often half the real one."], "caution": "Some of these results are doubtful; see the notes after them.", "values": {"electron_mass_mₑ": 0.35, "electron_masses_by_direction_mₑ": {"in the ab plane": 0.28, "along c": 0.72}, "electron_density_of_states_mass_mₑ": 0.37, "effective_density_of_conduction_states_at_300_K_per_cm3": 5.6e+18, "conduction_bottom_at": "Γ", "distance_to_the_next_conduction_band_eV": 1.86, "hole_mass_mₑ": 1.0, "hole_masses_by_direction_mₑ": {"in the ab plane": 0.67, "along c": "over 50"}, "hole_density_of_states_mass_mₑ": 2.0, "effective_density_of_valence_states_at_300_K_per_cm3": 6.9e+19, "valence_top_at": "zone-boundary point k = (0.5, 0.5, 0.5)", "distance_to_the_next_valence_band_eV": 0.09}, "structure": {"cell": {"a": 4.124, "c": 20.668}, "sites": [["Ba", "4e", 0, 0, 0.1803], ["Ca", "2a", 0, 0, 0], ["In", "4e", 0, 0, 0.4074], ["O", "4e", 0, 0, 0.3054], ["O", "8g", 0, 0.5, 0.0725]], "relaxed_in": "r²SCAN", "starting_structure": "a calculated one from the Open Quantum Materials Database"}, "ground_state": {"method": "r²SCAN", "program": "dft", "energy_above_hull_meV_per_atom": 35, "magnetic_order": "none"}, "notes_on_the_results": {"notes": ["Holes, whose edge lies at the zone-boundary point k = (0.5, 0.5, 0.5): 0.67 mₑ in the ab plane and over 46000 along c, with a harmonic mean of 1.01. Their density-of-states mass, with all bands and valleys, is 1.96 mₑ. At the edge's own wavevector, the next band lies 0.10 eV lower. Among the states within 0.1 eV of the edge, that vertical distance falls to about 0.09 eV.", "HSE06 puts the valence top at zone-boundary point k = (0.5, 0.5, 0), so the holes' masses may differ from these."]}, "run_times": {"this_property": ["r²SCAN single point with band energies, 4 runs (11 atoms, 64 k-points): from 7 s (bands at 1 k-point) to 16 s (bands at 117 k-points) on 4 vCPUs (AMD EPYC), summing to 44 s.", "r²SCAN single point with band energies, 3 runs (11 atoms, 64 k-points): from 11 s (bands at 214 k-points) to 16 s (bands at 320 k-points) on 16 vCPUs (AMD EPYC), summing to 41 s.", "BoltzTraP2, band interpolation and Boltzmann transport (11 atoms, 4 bands, 389 irreducible k-points): 11 s on 4 vCPUs (Intel Xeon).", "Together these used 15 vCPU-minutes."]}}